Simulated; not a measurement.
{"conductor": "TiSi (FeB type)", "space_group": "Pnma (62)", "shape": "a free-standing wire along [001]", "atoms_in_the_bare_cut's_repeat": "Ti15Si15", "nominal_diameter_nm_at_r²SCAN's_lattice": 1.06, "series": ["The wires of TiSi (FeB type) along [001]", "Conductors' bare wires of about 1.25 nm in diameter"], "about": "The ballistic conductance counts the channels that are open along the current, with the atoms at rest. It's the most that this perfect periodic structure could pass, with ideal contacts, and isn't a resistivity: a real line conducts far less once it's longer than a mean free path, and roughness can scatter its surface's states most.", "method": "Plane-wave PAW DFT in VASP, in r²SCAN, PBEsol and RPBE, at 450 eV, with the datasets Si and Ti_pv, about 11 Å of vacuum and no dipole correction. The structure is r²SCAN's, and in PBEsol and RPBE it's scaled evenly to that method's own bulk volume, without being relaxed again. The self-consistent run, which gives the work function, has a Gaussian smearing of 0.06 eV, and k-points that span 60 Å or more. In its fixed potential we took the bands and their slopes at 39 k-points in r²SCAN, on a mesh that is 3 times as fine near the Fermi level. Our own script then continued each level linearly across its cell of that mesh, found the chemical potential at 300 K, and averaged the number of open channels over the electrons' energies. The bulk's values are calculated likewise, along the same direction. The nominal diameter and cross-section are those of a cylinder that holds the conductor's atoms at the bulk's mean volume for an atom. The excess energy is at 0 K, over as much of the bulk crystal as its atoms make. 1 fΩ m² is 10⁻¹⁵ Ω m², and one quantum is 77.5 µS.", "structure_found_by": "Of the round cuts of about this diameter through the crystal, we took the one that breaks the fewest bonds for its girth and keeps near the formula, by a count of bonds and not by DFT. It keeps r²SCAN's bulk lattice along its axis, in the shortest repeat. PBEsol relaxed all its atoms, both as cut and from a shaken start with no symmetry. The shaken one ended no lower, to within 9 meV, so r²SCAN then relaxed the other. Longer repeats and other packings weren't searched, so it needn't be the lowest form, and a real wire might reconstruct or break up. r²SCAN's relaxation has 0.1 eV of smearing, and k-points that span 80 Å or more. With those it also tried a start with parallel moments and one with mixed signs. The cell is 0.122 eV lower with moments, so it was relaxed again with them, and the other methods start from those. Each method's final run also started from larger moments, whose state is taken, with no further relaxation, if it's over 3 meV lower. r²SCAN was also searched again with its final run's settings, from parallel and mixed moments, and the lowest settled state is taken if it's over 3 meV lower, in that method alone and with no further relaxation. Another magnetic order may be lower still.", "tests": "Our sums gave free electrons' exact conductance within 1% in one, two and three dimensions, but they can miscount at a node or a small gap, usually upwards, unless the mesh there is very fine. Several metals' bulk conductances are within about 1% of those that a second code, our DFT code, gave by another method, and CoSi's and CuAl2's within 3%. A finer mesh moved most tested bulks' by at most about 1%. In six wires, of Cu, Ru, Mo, NiAl, CoSi and NbAs, a cutoff of 600 eV, 5 Å more vacuum or denser k-points in the self-consistent run moved r²SCAN's conductance by at most 1.3%, its excess energy by 0.2% and its work function by 0.09 eV (2%). Two other settings matter more. ", "lab_check": "The conductance hasn't been checked against measurements. The work functions missed our check, on 24 clean faces of ten elements, in films of 1.5 nm or more, against Derry, Kern and Worth's recommended values (as arXiv:1902.07811 quotes them). On average r²SCAN's were 0.28 eV (5.9%) off, PBEsol's 0.20 eV (4.2%) and RPBE's 0.41 eV (8.7%), mostly too low, where our mark was 5%. Their changes between faces were 38 to 43% off, against a mark of 35%, though about 89% had the right sign.", "doubts": ["Some of these results are doubtful; see the notes after them."], "results": {"r²SCAN": {"ballistic_conductance_along": {"[001]": {"in_quanta_of_2e2_over_h": 2.16, "per_area_of_the_cross_section_per_fOhm_m2": 0.189, "the_bulk's_per_fOhm_m2": 0.232, "over_the_bulk's": 0.813, "quanta_with_the_chemical_potential_shifted_by_eV": {"-0.2": 3.14, "-0.1": 3.04, "+0.1": 2.67, "+0.2": 2.98}, "percent_in_the_up_spin": 36, "conductivity_over_the_bulk's_if_all_states_had_one_lifetime": 0.309}}, "density_of_states_at_the_chemical_potential_per_eV_and_atom_of_the_conductor": 0.517, "the_bulk's_density_of_states": 0.239, "work_function_eV": 4.19, "excess_energy_eV_per_atom": 0.682, "excess_energy_per_nominal_surface_J_m2": 1.97, "moments_in_the_atoms'_spheres_muB": {"least": -0.1, "most": 0.84, "sum": 2.17}, "another_state_of_the_spins": {"from": "larger starting moments", "the_cell's_energy_over_the_state_above_eV": 0.002, "moments_muB": {"least": -0.06, "most": 0.85, "sum": 2.53}}}, "PBEsol": {"lengths_scaled_by": 0.9945, "ballistic_conductance_along": {"[001]": {"in_quanta_of_2e2_over_h": 3.49, "per_area_of_the_cross_section_per_fOhm_m2": 0.308, "the_bulk's_per_fOhm_m2": 0.245, "over_the_bulk's": 1.26, "quanta_with_the_chemical_potential_shifted_by_eV": {"-0.2": 3.09, "-0.1": 4.37, "+0.1": 2.93, "+0.2": 2.64}, "percent_in_the_up_spin": 42, "conductivity_over_the_bulk's_if_all_states_had_one_lifetime": 0.406}}, "density_of_states_at_the_chemical_potential_per_eV_and_atom_of_the_conductor": 0.923, "the_bulk's_density_of_states": 0.261, "work_function_eV": 4.22, "excess_energy_eV_per_atom": 0.742, "excess_energy_per_nominal_surface_J_m2": 2.16, "moments_in_the_atoms'_spheres_muB": {"least": -0.01, "most": 0.4, "sum": 1.16}}, "RPBE": {"lengths_scaled_by": 1.0103, "ballistic_conductance_along": {"[001]": {"in_quanta_of_2e2_over_h": 3.0, "per_area_of_the_cross_section_per_fOhm_m2": 0.257, "the_bulk's_per_fOhm_m2": 0.235, "over_the_bulk's": 1.09, "quanta_with_the_chemical_potential_shifted_by_eV": {"-0.2": 2.88, "-0.1": 3.94, "+0.1": 2.75, "+0.2": 2.76}, "percent_in_the_up_spin": 42, "conductivity_over_the_bulk's_if_all_states_had_one_lifetime": 0.394}}, "density_of_states_at_the_chemical_potential_per_eV_and_atom_of_the_conductor": 0.787, "the_bulk's_density_of_states": 0.273, "work_function_eV": 4.06, "excess_energy_eV_per_atom": 0.598, "excess_energy_per_nominal_surface_J_m2": 1.69, "moments_in_the_atoms'_spheres_muB": {"least": -0.02, "most": 0.62, "sum": 1.71}}}, "agreement_on_the_conductance_per_area": {"[001]": {"range_across_methods_as_percent_of_their_mean": 48, "it_is": "above the bulk's in some methods, and below it in others"}}, "inside_the_wire": {"about": "In r²SCAN. The shares of the conductance along [001] weigh each state by its projections on the atoms' spheres, which favour d orbitals.", "a_bond_joins_atoms_of_the_ideal_cut_within_A": 3.08, "percent_of_the_bulk's_bonds_lost": 22, "mean_change_in_a_bond's_length_percent": 0.1, "widest_distance_across_between_nuclei_A": 10.3, "percent_of_atoms_that_lost_a_bond": 73, "percent_of_the_conductance_on_those": 81}, "structure_in_r²SCAN": {"repeat_A": [[4.9922, 0.0, 0.0]], "currents'_directions": {"[001]": [1.0, 0.0, 0.0]}, "atoms_A": [["Ti", 0.588, 5.108, 10.788], ["Si", 4.212, 5.1, 8.385], ["Ti", 3.121, 6.972, 9.761], ["Si", 0.685, 6.845, 8.914], ["Si", 3.078, 5.108, 11.54], ["Ti", 3.104, 3.239, 9.754], ["Ti", 1.834, 5.088, 7.424], ["Si", 0.686, 3.346, 8.946], ["Si", 1.816, 7.06, 12.335], ["Si", 1.819, 3.129, 12.338], ["Ti", 4.411, 6.777, 6.501], ["Ti", 0.637, 8.619, 10.683], ["Si", 4.391, 8.793, 8.068], ["Ti", 4.374, 6.738, 12.946], ["Ti", 4.432, 3.383, 6.545], ["Si", 3.232, 8.817, 11.685], ["Ti", 1.935, 8.573, 7.593], ["Ti", 4.358, 3.415, 12.885], ["Ti", 0.566, 1.617, 10.737], ["Si", 4.483, 1.402, 8.285], ["Si", 1.847, 7.03, 5.582], ["Ti", 1.799, 5.091, 13.935], ["Si", 3.098, 1.347, 11.55], ["Ti", 1.966, 1.735, 7.573], ["Si", 1.823, 3.151, 5.566], ["Si", 3.09, 5.087, 4.955], ["Ti", 3.096, 10.228, 9.667], ["Si", 0.666, 10.551, 8.973], ["Si", 4.297, 5.048, 14.787], ["Ti", 0.572, 5.103, 4.487]], "their_moments_muB": [0.04, 0.0, 0.06, 0.0, -0.01, 0.02, -0.06, 0.0, -0.01, -0.02, 0.18, 0.04, -0.01, 0.15, 0.1, -0.01, 0.11, 0.22, 0.02, 0.0, -0.01, 0.55, 0.0, -0.01, -0.01, -0.04, 0.33, 0.0, -0.02, 0.85]}, "notes_on_the_results": {"doubts": ["It has moments in r²SCAN, unlike the bulk in these runs. r²SCAN tends to overestimate a metal's moments, so they may be too large or spurious.", "In r²SCAN two starts ended in different states of the spins. "]}, "run_times": ["r²SCAN relaxation of a bulk crystal, in VASP, 2 runs (8 atoms): 117 to 236 s each on 16 vCPUs (AMD EPYC).", "r²SCAN bands of a bulk crystal, in VASP (8 atoms): 3,842 s on 32 vCPUs (AMD EPYC).", "PBEsol relaxation of a bulk crystal, in VASP, 2 runs (8 atoms): 34 to 178 s each on 16 vCPUs (Intel Xeon).", "PBEsol bands of a bulk crystal, in VASP (8 atoms): 1,099 s on 32 vCPUs (AMD EPYC).", "RPBE relaxation of a bulk crystal, in VASP, 2 runs (8 atoms): 49 to 155 s each on 16 vCPUs (AMD EPYC, Intel Xeon).", "RPBE bands of a bulk crystal, in VASP (8 atoms): 1,544 s on 32 vCPUs (AMD EPYC).", "PBEsol relaxation of a wire, in VASP, 2 runs (30 atoms): 598 to 909 s each on 32 vCPUs (AMD EPYC, Intel Xeon).", "r²SCAN relaxation of a wire, in VASP, 2 runs (30 atoms): 2,514 to 3,063 s each on 32 vCPUs (AMD EPYC).", "r²SCAN single point of a wire, in VASP, 5 runs (30 atoms): 878 to 4,631 s each on 32 vCPUs (AMD EPYC, Intel Xeon).", "r²SCAN bands of a wire, in VASP (30 atoms): 3,951 s on 32 vCPUs (AMD EPYC).", "r²SCAN single point of a bulk crystal, in VASP (8 atoms): 369 s on 16 vCPUs (AMD EPYC).", "PBEsol bands of a wire, in VASP (30 atoms): 2,353 s on 32 vCPUs (AMD EPYC).", "PBEsol single point of a wire, in VASP (30 atoms): 650 s on 32 vCPUs (AMD EPYC).", "PBEsol single point of a bulk crystal, in VASP (8 atoms): 130 s on 16 vCPUs (Intel Xeon).", "RPBE bands of a wire, in VASP (30 atoms): 3,714 s on 32 vCPUs (AMD EPYC).", "RPBE single point of a wire, in VASP (30 atoms): 524 s on 32 vCPUs (AMD EPYC).", "RPBE single point of a bulk crystal, in VASP (8 atoms): 143 s on 16 vCPUs (AMD EPYC)."]}